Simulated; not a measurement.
{"formula": "Sn5(PO4)6", "space_group": "R-3", "property": "relaxed structure and formation energy", "method": {"name": "r²SCAN", "program": "dft", "known_error": "On oxides and halides in our tests, it missed measured formation enthalpies by 0.07 eV per atom and volumes by 1% on average. Its competing phases and elements may have used any of our builds. Put on one zero, their energies agreed within 0.13 meV per atom in nine of ten, but about one magnetic run in fifty ended in another state."}, "notes": ["A learned potential took the relaxation's first steps, and DFT finished it. No distortion of lower symmetry was looked for, except any that an order of spins or orbitals brings, so the crystal may be unstable against one.", "The values with spin–orbit coupling rest on a further run, with no atom moved. All the others leave it out.", "The hull is built from a list of measured and predicted phases of these elements, in the same method. Most of those were relaxed by a learned potential and then loosely by DFT, which in a few left the potential's cell as it was.", "A label such as Sn1 counts that element's sites, in the structure's order.", "The formation energy is relative to grey Sn, black P (measured enthalpies usually start from red P or else from white P, which lies higher) and O₂ molecules.", "Our list of phases has no other structure of this formula, so none was compared.", "The gap in r²SCAN is typically 20 to 30% too narrow, by our tests."], "values": {"formation_energy_eV_per_atom": -2.174, "energy_above_hull_meV_per_atom": 0, "cohesive_energy_eV_per_atom": 5.17, "band_gap_eV": 4.4, "gap_is_direct": false, "least_direct_gap_eV": 4.73, "density_g_per_cm3": 4.12, "volume_Å3_per_atom": 13.41, "magnetic_order": "none", "formation_energy_with_spin_orbit_eV_per_atom": -2.17, "band_gap_with_spin_orbit_eV": 4.4, "least_direct_gap_with_spin_orbit_eV": 4.66, "dimensions_of_bonding": 3, "is_polar": false, "nearest_neighbours_Å": {"P–O": 1.52, "Sn–O": 2.0}, "neighbours": {"Sn1": "6 O at 2.56 Å", "Sn2 and Sn3": "6 O at 2.00 to 2.07 Å [SnO₆ octahedron, angles 80 to 98°]", "P": "4 O (2 at 1.52, 1 at 1.54 and 1 at 1.56 Å)", "O1, O3 and O4": "1 P at 1.52 to 1.54 Å and 1 Sn at 2.00 to 2.05 Å (P–O–Sn 136 to 150°)", "O2": "1 P at 1.56 Å and 2 Sn at 2.07 and 2.56 Å"}, "shortest_distances_of_other_pairs_Å": {"Sn–Sn": 3.44}, "lowest_mixture_of_other_formulas": [{"formula": "SnP2O7", "space_group": "P-1", "share_of_atoms": 0.571, "formation_energy_eV_per_atom": -2.238, "structure_is_from": "the Materials Project"}, {"formula": "SnPO4", "space_group": "P2_1/c", "share_of_atoms": 0.343, "formation_energy_eV_per_atom": -2.134, "structure_is_by_analogy": true}, {"formula": "SnO2", "space_group": "P4_2/mnm", "share_of_atoms": 0.086, "formation_energy_eV_per_atom": -1.869, "structure_is_from": "the Materials Project"}], "energy_above_that_mixture_meV_per_atom": -3}, "structure": {"cell": {"a": 8.372, "c": 23.196}, "sites": [["Sn", "3a", 0, 0, 0], ["Sn", "6c", 0, 0, 0.1482], ["Sn", "6c", 0, 0, 0.3499], ["P", "18f", 0.0015, 0.2896, 0.7487], ["O", "18f", 0.0082, 0.8012, 0.1935], ["O", "18f", 0.0318, 0.1978, 0.0884], ["O", "18f", 0.0825, 0.225, 0.3999], ["O", "18f", 0.0874, 0.2294, 0.7008]], "relaxed_in": "r²SCAN", "before_relaxation": {"source": "a guess, made by putting other elements into another crystal's structure, and relaxing or resizing it with learned potentials", "space_group": "R-3", "cell": {"a": 8.39, "c": 23.116}, "sites": [["Sn", "3a", 0, 0, 0], ["Sn", "6c", 0, 0, 0.1478], ["Sn", "6c", 0, 0, 0.3504], ["P", "18f", 0.0013, 0.2893, 0.7488], ["O", "18f", 0.0046, 0.7998, 0.1933], ["O", "18f", 0.0326, 0.1988, 0.0881], ["O", "18f", 0.0833, 0.2249, 0.4009], ["O", "18f", 0.0863, 0.2298, 0.7002]]}}, "notes_on_the_results": {"notes": ["Through its 6 O, Sn1 shares faces with 2 Sn, and corners with 6 P. Through its 6 O, Sn2 shares a face with 1 Sn, and corners with 6 P. Through its 6 O, Sn3 shares corners with 6 P. Through its 4 O, P shares corners with 5 Sn.", "The relaxed crystal is itself among the listed phases, one built by analogy with a form of CaSn₄P₆O₂₄.", "No moments survive from a start with parallel spins.", "The band gap is indirect, from the zone-boundary point k = (0, 0, 1.5) to Γ. The least direct gap lies at a point near k = (0, 0, 0.8). Here k is in the reciprocal axes of the conventional cell."]}, "run_times": {"relaxation_and_ground_state": ["The learned potential PET-MAD, first guess at the structure, which DFT may not use (35 atoms): 21 s on 4 vCPUs (Intel Xeon).", "r²SCAN single point (35 atoms, 25 k-points, spin-polarised): 9 s on 16 vCPUs (AMD EPYC).", "r²SCAN single point (35 atoms, 16 k-points): 12 s on 4 vCPUs (AMD EPYC).", "r²SCAN relaxation, 2 runs (35 atoms): 14 s (25 k-points, 8 steps) and 14 s (98 k-points, 2 steps) on 16 vCPUs (AMD EPYC).", "r²SCAN single point with band energies, 3 runs (35 atoms, 25 k-points): from 10 s (bands at 15 k-points) to 18 s (bands at 43 k-points) on 16 vCPUs (AMD EPYC), summing to 45 s.", "r²SCAN+SOC single point with band energies (35 atoms, 16 k-points, bands at 9 k-points): 20 s on 16 vCPUs (AMD EPYC).", "Together these used 29 vCPU-minutes."]}}